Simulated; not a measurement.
{"formula": "ZrRuB4", "space_group": "Pbam", "property": "electric field gradients and quadrupole couplings", "method": {"name": "r²SCAN", "program": "dft", "known_error": "In our tests on 74 crystals, 83 quadrupole couplings of various elements lay typically 10% from the measured ones, and within 25% four times in five, though small ones can be far off."}, "notes": ["The gradients are for atoms at rest. Vzz is the tensor's principal value of largest size. A coupling is the size of eQVzz/h, for the isotope's tabulated quadrupole moment Q (Stone, IAEA, INDC(NDS)-0833, 2021). A site's number counts its element's sites in the structure's order."], "caution": "Some of these results are doubtful; see the notes after them.", "values": {"sites": {"Zr": {"Vzz_1e21_V_per_m2": 1.97, "asymmetry": 0.98, "isotope": "91Zr", "quadrupole_coupling_size_MHz": 8.39, "highest_NQR_line_MHz": 2.23}, "Ru": {"Vzz_1e21_V_per_m2": 0.85, "asymmetry": 0.22, "isotope": "101Ru", "quadrupole_coupling_size_MHz": 9.42, "highest_NQR_line_MHz": 2.8}, "B1": {"Vzz_1e21_V_per_m2": -0.86, "asymmetry": 0.02, "Vzz_axis": "at 16° to its shortest bond (to B)", "isotope": "11B", "quadrupole_coupling_size_MHz": 0.848, "highest_NQR_line_MHz": 0.424}, "B2": {"Vzz_1e21_V_per_m2": 0.82, "asymmetry": 0.52, "Vzz_axis": "along c", "isotope": "11B", "quadrupole_coupling_size_MHz": 0.804, "highest_NQR_line_MHz": 0.419}, "B3": {"Vzz_1e21_V_per_m2": -0.89, "asymmetry": 0.37, "Vzz_axis": "at 18° to its shortest bond (to B)", "isotope": "11B", "quadrupole_coupling_size_MHz": 0.869, "highest_NQR_line_MHz": 0.444}, "B4": {"Vzz_1e21_V_per_m2": -0.85, "asymmetry": 0.38, "Vzz_axis": "towards a neighbouring B", "isotope": "11B", "quadrupole_coupling_size_MHz": 0.831, "highest_NQR_line_MHz": 0.425}}}, "structure": {"cell": {"a": 5.847, "b": 11.35, "c": 3.437}, "sites": [["Zr", "4g", 0.1303, 0.1492, 0], ["Ru", "4g", 0.1397, 0.4048, 0], ["B", "4h", 0.0269, 0.6941, 0.5], ["B", "4h", 0.1152, 0.5475, 0.5], ["B", "4h", 0.1322, 0.9695, 0.5], ["B", "4h", 0.2055, 0.8121, 0.5]], "relaxed_in": "r²SCAN", "starting_structure": "a calculated one from the Open Quantum Materials Database"}, "ground_state": {"method": "r²SCAN", "program": "dft", "energy_above_hull_meV_per_atom": 33, "magnetic_order": "none"}, "notes_on_the_results": {"notes": ["By Löwdin's projections, B1's p orbital along the axis of Vzz holds 0.90 electrons, and the two across it 0.86 each on average; B3's p orbital along the axis of Vzz holds 0.91 electrons, and the two across it 0.86 each on average; B4's p orbital along the axis of Vzz holds 0.89 electrons, and the two across it 0.85 each on average. These counts move charge from anions to cations, so they compare only between sites with like neighbours, and to about 0.03 electron. In our tests an imbalance of under 0.2 electron followed the gradient poorly.", "At Zr and Ru, a coarser mesh of k-points may change the gradient by up to a quarter, or by 0.04 × 10²¹ V/m² where it is small.", "Where the asymmetry is near 1, Vzz's sign and axis say little."]}, "run_times": {"this_property": ["r²SCAN single point with electric field gradients, 2 runs (24 atoms): 9 s (832 k-points) and 9 s (360 k-points) on 16 vCPUs.", "r²SCAN single point (24 atoms, 360 k-points): 15 s on 16 vCPUs (Intel Xeon).", "Together these used 8.8 vCPU-minutes."]}}